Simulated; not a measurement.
{"formula": "Sc5CrRu6", "space_group": "Immm", "property": "relaxed structure and formation energy", "method": {"name": "r²SCAN", "program": "dft", "known_error": "On magnetic metals in our tests, it missed measured formation enthalpies by 0.08 eV per atom and volumes by 2% on average. Its competing phases and elements may have used any of our builds. Put on one zero, their energies agreed within 0.13 meV per atom in nine of ten, but about one magnetic run in fifty ended in another state."}, "notes": ["A learned potential took the relaxation's first steps, and DFT finished it. No distortion of lower symmetry was looked for, except any that an order of spins or orbitals brings, so the crystal may be unstable against one.", "The hull is built from a list of measured and predicted phases of these elements, in the same method. Most of those were relaxed by a learned potential and then loosely by DFT, which in a few left the potential's cell as it was.", "In our tests the cohesive energies of 22 transition metals missed by 0.4 eV per atom on average, and a compound carries its elements' errors in proportion.", "The states at the Fermi level are averaged over about 0.1 eV.", "A label such as Sc1 counts that element's sites, in the structure's order.", "Our list of phases has no other structure of this formula, so none was compared.", "r²SCAN puts the magnetic metals Cr, Fe and Co too low in energy beside many of their compounds, so one that has been made can seem unstable, most of all where that element is among its competing phases. In our tests, the formation energies of CoSb, Co₂P, Zr₂Co, HfCo₂, FeGe, FeSi and Cr₃Si lay about 0.1 to 0.2 eV per atom above measured ones, but those of Pt's alloys with Cr or Fe (CrPt₃, FePt, FePt₃ and Fe₃Pt) lay about as far below.", "r²SCAN can give a metal moments that are too large, or that the real one lacks, and can choose the wrong order."], "values": {"formation_energy_eV_per_atom": -0.448, "energy_above_hull_meV_per_atom": 26, "cohesive_energy_eV_per_atom": 5.56, "band_gap_eV": 0.0, "states_at_fermi_level_per_eV_per_atom": 0.6, "unenhanced_sommerfeld_coefficient_mJ_per_K2_per_mol_of_atoms": 1.42, "density_g_per_cm3": 7.79, "volume_Å3_per_atom": 15.69, "magnetic_order": "ferromagnetic", "kind_of_order_is_decided_in_this_method": true, "net_moment_μB_per_formula_unit": 1.39, "dimensions_of_bonding": 3, "is_polar": false, "nearest_neighbours_Å": {"Cr–Ru": 2.65, "Sc–Ru": 2.67}, "neighbours": {"Sc1": "8 Ru (4 at 2.69 and 4 at 2.78 Å), 4 Sc at 3.15 Å and 2 Cr at 3.16 Å", "Sc2": "8 Ru (2 at 2.67, 4 at 2.71 and 2 at 2.84 Å), 2 Cr at 3.14 Å and 4 Sc (2 at 3.16 and 2 at 3.17 Å)", "Sc3": "8 Ru (4 at 2.76 and 4 at 2.77 Å) and 6 Sc (2 at 3.15, 2 at 3.16 and 2 at 3.17 Å)", "Cr": "8 Ru (4 at 2.65 and 4 at 2.69 Å) and 6 Sc (4 at 3.14 and 2 at 3.16 Å)", "Ru1": "6 Sc (2 at 2.67, 2 at 2.77 and 2 at 2.78 Å), 2 Cr at 2.69 Å and 5 Ru (1 at 3.01 and 4 at 3.10 Å)", "Ru2": "1 Cr at 2.65 Å, 7 Sc at 2.69 to 2.84 Å and 6 Ru at 3.08 to 3.26 Å"}, "lowest_mixture_of_other_formulas": [{"formula": "ScRu", "space_group": "Pm-3m", "share_of_atoms": 0.667, "formation_energy_eV_per_atom": -0.559, "structure_is_from": "the Materials Project"}, {"formula": "ScRu2", "space_group": "P6_3/mmc", "share_of_atoms": 0.25, "formation_energy_eV_per_atom": -0.404, "structure_is_from": "the Materials Project"}, {"formula": "Cr", "share_of_atoms": 0.083}], "energy_above_that_mixture_meV_per_atom": 26}, "structure": {"cell": {"a": 4.46, "b": 6.316, "c": 13.368}, "sites": [["Sc", "2a", 0, 0, 0], ["Sc", "4i", 0, 0, 0.3351], ["Sc", "4j", 0.5, 0, 0.1667], ["Cr", "2d", 0.5, 0, 0.5], ["Ru", "4h", 0, 0.2384, 0.5], ["Ru", "8l", 0, 0.2562, 0.1609]], "relaxed_in": "r²SCAN", "before_relaxation": {"source": "a calculated one from the Alexandria database", "space_group": "Immm", "cell": {"a": 4.479, "b": 6.368, "c": 13.367}, "sites": [["Sc", "2a", 0, 0, 0], ["Sc", "4i", 0, 0, 0.3321], ["Sc", "4j", 0.5, 0, 0.1655], ["Cr", "2d", 0.5, 0, 0.5], ["Ru", "4h", 0, 0.2317, 0.5], ["Ru", "8l", 0, 0.26, 0.1583]]}}, "notes_on_the_results": {"notes": ["The formation energy is relative to hcp Sc (ferromagnetic in r²SCAN, unlike the real metal; the moments lower that metal by about 40 meV per Sc atom), antiferromagnetic bcc Cr and hcp Ru."]}, "run_times": {"relaxation_and_ground_state": ["The learned potential PET-OMat, first guess at the structure, which DFT may not use (12 atoms): 6 s on 4 vCPUs (Intel Xeon).", "r²SCAN single point, 2 runs (12 atoms): 13 s (243 k-points, light settings) and 20 s (48 k-points, spin-polarised) on 4 vCPUs (AMD EPYC).", "r²SCAN single point, 14 runs (spin-polarised): from 10 s (12 atoms, 243 k-points, light settings) to 3.5 min (48 atoms, 120 k-points) on 16 vCPUs (AMD EPYC), summing to 10 min.", "r²SCAN relaxation, 5 runs: from 13 s (12 atoms, 192 k-points, 7 steps) to 4.3 min (48 atoms, 120 k-points, spin-polarised, 4 steps) on 16 vCPUs (AMD EPYC), summing to 6.5 min.", "r²SCAN single point with band energies (12 atoms, 480 k-points, bands at 220 k-points, spin-polarised): 36 s on 16 vCPUs (AMD EPYC).", "Together these used 4.7 vCPU-hours."]}}